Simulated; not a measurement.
{"formula": "YMgRh4Sb2", "space_group": "R-3m", "property": "relaxed structure and formation energy", "method": {"name": "r²SCAN", "program": "dft", "known_error": "On compounds other than oxides and halides in our tests, it missed measured formation enthalpies by 0.06 eV per atom and volumes by 1.6% on average. Its competing phases and elements may have used any of our builds. Put on one zero, their energies agreed within 0.13 meV per atom in nine of ten, but about one magnetic run in fifty ended in another state."}, "notes": ["A learned potential took the relaxation's first steps, and DFT finished it. No distortion of lower symmetry was looked for, except any that an order of spins or orbitals brings, so the crystal may be unstable against one.", "The values with spin–orbit coupling rest on a further run, with no atom moved. All the others leave it out.", "The hull is built from a list of measured and predicted phases of these elements, in the same method. Most of those were relaxed by a learned potential and then loosely by DFT, which in a few left the potential's cell as it was.", "In our tests the cohesive energies of 22 transition metals missed by 0.4 eV per atom on average, and a compound carries its elements' errors in proportion.", "The states at the Fermi level are averaged over about 0.1 eV.", "A label such as Rh1 counts that element's sites, in the structure's order.", "Our list of phases has no other structure of this formula, so none was compared."], "structure": {"cell": {"a": 4.442, "c": 24.512}, "sites": [["Y", "3a", 0, 0, 0], ["Mg", "3b", 0, 0, 0.5], ["Rh", "6c", 0, 0, 0.1312], ["Rh", "6c", 0, 0, 0.3983], ["Sb", "6c", 0, 0, 0.245]], "relaxed_in": "r²SCAN", "before_relaxation": {"source": "a calculated one from the Alexandria database", "space_group": "R-3m", "cell": {"a": 4.5, "c": 24.248}, "sites": [["Y", "3a", 0, 0, 0], ["Mg", "3b", 0, 0, 0.5], ["Rh", "6c", 0, 0, 0.1304], ["Rh", "6c", 0, 0, 0.3958], ["Sb", "6c", 0, 0, 0.2464]]}}, "values": {"formation_energy_eV_per_atom": -0.675, "energy_above_hull_meV_per_atom": 77, "cohesive_energy_eV_per_atom": 4.76, "band_gap_eV": 0.0, "states_at_fermi_level_per_eV_per_atom": 0.53, "unenhanced_sommerfeld_coefficient_mJ_per_K2_per_mol_of_atoms": 1.24, "density_g_per_cm3": 9.14, "volume_Å3_per_atom": 17.45, "magnetic_order": "none", "formation_energy_with_spin_orbit_eV_per_atom": -0.668, "band_gap_with_spin_orbit_eV": 0.0, "states_at_fermi_level_with_spin_orbit_per_eV_per_atom": 0.52, "dimensions_of_bonding": 3, "is_polar": false, "nearest_neighbours_Å": {"Mg–Rh": 2.49, "Rh–Sb": 2.63, "Y–Rh": 3.02}, "neighbours": {"Y": "8 Rh (6 at 3.02 and 2 at 3.22 Å) and 6 Sb at 3.36 Å", "Mg": "8 Rh (2 at 2.49 and 6 at 2.71 Å) [cube]", "Rh1": "3 Mg at 2.71 Å, 4 Sb (3 at 2.77 and 1 at 2.79 Å), 6 Rh (3 at 3.04 and 3 at 3.10 Å) and 1 Y at 3.22 Å", "Rh2": "1 Mg at 2.49 Å, 3 Sb at 2.63 Å, 3 Y at 3.02 Å and 3 Rh at 3.04 Å", "Sb": "7 Rh (3 at 2.63, 3 at 2.77 and 1 at 2.79 Å), 3 Mg at 3.20 Å and 3 Y at 3.36 Å"}, "lowest_mixture_of_other_formulas": [{"formula": "Mg3Rh4Sb", "space_group": "Im-3m", "share_of_atoms": 0.333, "formation_energy_eV_per_atom": -0.649, "structure_is_from": "our own calculations"}, {"formula": "Y3Rh8Sb4", "space_group": "Fm-3m", "share_of_atoms": 0.33, "formation_energy_eV_per_atom": -0.783, "structure_is_from": "Alexandria"}, {"formula": "Y4Rh7Sb6", "space_group": "Im-3m", "share_of_atoms": 0.197, "formation_energy_eV_per_atom": -0.958, "structure_is_from": "OQMD"}, {"formula": "YRh6Sb4", "space_group": "P-6m2", "share_of_atoms": 0.14, "formation_energy_eV_per_atom": -0.636, "structure_is_from": "OQMD"}], "energy_above_that_mixture_meV_per_atom": 77}, "notes_on_the_results": {"notes": ["The formation energy is relative to hcp Y (ferromagnetic in r²SCAN, unlike the real metal; the moments lower that metal by about 40 meV per Y atom), hcp Mg, fcc Rh and rhombohedral Sb.", "No lower state came from starting with parallel or opposed spins."]}, "run_times": {"relaxation_and_ground_state": ["The learned potential PET-MAD, first guess at the structure, which DFT may not use (8 atoms): 11 s on 4 vCPUs (AMD EPYC).", "r²SCAN single point, 9 runs: from 7 s (8 atoms, 256 k-points, light settings) to 30 s (16 atoms, 128 k-points, spin-polarised, light settings) on 4 vCPUs, summing to 2.5 min.", "r²SCAN single point, 2 runs (16 atoms, 128 k-points, spin-polarised, light settings): 12 to 15 s each on 16 vCPUs (AMD EPYC).", "r²SCAN relaxation (8 atoms, 338 k-points, 5 steps): 9 s on 16 vCPUs (AMD EPYC).", "r²SCAN single point with band energies (8 atoms, 392 k-points, bands at 180 k-points): 9 s on 16 vCPUs (AMD EPYC).", "r²SCAN single point with density of states (8 atoms, 196 k-points, 1,568-point k-mesh for the density of states): 16 s on 4 vCPUs (AMD EPYC).", "r²SCAN+SOC single point with density of states (8 atoms, 196 k-points, 1,568-point k-mesh for the density of states): 23 s on 16 vCPUs (AMD EPYC).", "Together these used 30 vCPU-minutes."]}}